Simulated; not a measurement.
{"series": "infrared bands: dissociative adsorption, as the site changes (reaction: Si₂H₆(g) → SiH₃* + SiH₃*; crystal: Si; face: (001)-2×1; cover of the other sites: H; site's atoms: Si and Ge)", "what_changes": "the site", "about": "These values are gathered from the members' own records, and the series may have further members that aren't given here. A pair of members is compared in the methods that have both. The methods disagree on it if two put it in opposite orders, each by more than any stated margin, and it's otherwise too close to tell if one is within that margin. Signs are counted likewise. A percentage is null where the mean size is within the margin. Agreement between methods doesn't show that they're right.", "quantities": [{"quantity": "the harmonic wavenumber of the mean M–H stretch of MH₃, after the step, in cm⁻¹", "methods_and_checks": ["Plane-wave PAW DFT on slabs in VASP 6.6.1, with each method's force constants at its own minimum, for the atoms around the named group alone. In the quantity's name, M stands for an added group's central atom, A for one of the face's own atoms other than C, N, O or a chalcogen, and Hal for a halogen. A mean is over r²SCAN+rVV10's modes of that motion, by our code's assignment, whatever their phase or intensity, so neither it nor a highest mode need be where a member's band peaks. The other methods' modes are matched to those. Anharmonicity, which these values lack, lowers a stretch of H by about 4%, or more if it's hydrogen-bonded. Against 31 measured bands of groups on semiconductors, r²SCAN+rVV10's wavenumbers (with anharmonicity for stretches of H, and otherwise harmonic) are a median 0.6% off, or 12 cm⁻¹, with 12 too high. 30 are within 6%, and the worst is 7% off. Of 23 differences of 20 cm⁻¹ or more between like bands, 23 have the right sign, and their median error is 30%. That passed our marks, which were a median of 2.5%, nine in ten within 6%, four signs in five, and differences to 50%."], "members": [{"member": "at neighbouring atoms of two dimers in one row (bare Si and bare Ge)", "note": "Here it mixes the Si–H stretch of SiH₃ on Si (50%) and the Si–H stretch of SiH₃ on Ge (50%).", "r²SCAN+rVV10": 2206.0, "rev-vdW-DF2": 2136.0, "PBEsol": 2142.0}, {"member": "at the two atoms of one dimer (bare Si and bare Ge)", "note": "Here it mixes the Si–H stretch of SiH₃ on Ge (50%) and the Si–H stretch of SiH₃ on Si (50%).", "r²SCAN+rVV10": 2210.0, "rev-vdW-DF2": 2141.0, "PBEsol": 2142.0}], "agreement": {"margin": 10.0, "all methods": {"on_each_member's_sign": {"agree": 2, "disagree": 0}, "on_each_pair's_order": {"agree": 0, "disagree": 0, "too_close_to_tell": 1}}, "rev-vdW-DF2 against r²SCAN+rVV10": {"on_each_member's_sign": {"agree": 2, "disagree": 0}, "on_each_pair's_order": {"agree": 0, "disagree": 0, "too_close_to_tell": 1}, "mean_difference": -69.5, "mean_absolute_difference_as_percent_of_the_mean_size": 3.1, "mean_absolute_difference_in_changes_between_members_as_percent_of_their_mean_size": null}, "PBEsol against r²SCAN+rVV10": {"on_each_member's_sign": {"agree": 2, "disagree": 0}, "on_each_pair's_order": {"agree": 0, "disagree": 0, "too_close_to_tell": 1}, "mean_difference": -66.0, "mean_absolute_difference_as_percent_of_the_mean_size": 3.0, "mean_absolute_difference_in_changes_between_members_as_percent_of_their_mean_size": null}}}, {"quantity": "the harmonic wavenumber of the mean umbrella of MH₃, after the step, in cm⁻¹", "methods_and_checks": ["Plane-wave PAW DFT on slabs in VASP 6.6.1, with each method's force constants at its own minimum, for the atoms around the named group alone. In the quantity's name, M stands for an added group's central atom, A for one of the face's own atoms other than C, N, O or a chalcogen, and Hal for a halogen. A mean is over r²SCAN+rVV10's modes of that motion, by our code's assignment, whatever their phase or intensity, so neither it nor a highest mode need be where a member's band peaks. The other methods' modes are matched to those. Anharmonicity, which these values lack, lowers a stretch of H by about 4%, or more if it's hydrogen-bonded. Against 31 measured bands of groups on semiconductors, r²SCAN+rVV10's wavenumbers (with anharmonicity for stretches of H, and otherwise harmonic) are a median 0.6% off, or 12 cm⁻¹, with 12 too high. 30 are within 6%, and the worst is 7% off. Of 23 differences of 20 cm⁻¹ or more between like bands, 23 have the right sign, and their median error is 30%. That passed our marks, which were a median of 2.5%, nine in ten within 6%, four signs in five, and differences to 50%."], "members": [{"member": "at neighbouring atoms of two dimers in one row (bare Si and bare Ge)", "note": "Here it mixes the umbrella of SiH₃ on Ge (50%) and the umbrella of SiH₃ on Si (50%).", "r²SCAN+rVV10": 858.0, "rev-vdW-DF2": 830.0, "PBEsol": 802.0}, {"member": "at the two atoms of one dimer (bare Si and bare Ge)", "note": "Here it mixes the umbrella of SiH₃ on Ge (50%) and the umbrella of SiH₃ on Si (50%).", "r²SCAN+rVV10": 857.0, "rev-vdW-DF2": 826.0, "PBEsol": 802.0}], "agreement": {"margin": 10.0, "all methods": {"on_each_member's_sign": {"agree": 2, "disagree": 0}, "on_each_pair's_order": {"agree": 0, "disagree": 0, "too_close_to_tell": 1}}, "rev-vdW-DF2 against r²SCAN+rVV10": {"on_each_member's_sign": {"agree": 2, "disagree": 0}, "on_each_pair's_order": {"agree": 0, "disagree": 0, "too_close_to_tell": 1}, "mean_difference": -29.5, "mean_absolute_difference_as_percent_of_the_mean_size": 3.4, "mean_absolute_difference_in_changes_between_members_as_percent_of_their_mean_size": null}, "PBEsol against r²SCAN+rVV10": {"on_each_member's_sign": {"agree": 2, "disagree": 0}, "on_each_pair's_order": {"agree": 0, "disagree": 0, "too_close_to_tell": 1}, "mean_difference": -55.5, "mean_absolute_difference_as_percent_of_the_mean_size": 6.5, "mean_absolute_difference_in_changes_between_members_as_percent_of_their_mean_size": null}}}, {"quantity": "the harmonic wavenumber of the highest heavy-atom stretch of MH₃, after the step, in cm⁻¹", "methods_and_checks": ["Plane-wave PAW DFT on slabs in VASP 6.6.1, with each method's force constants at its own minimum, for the atoms around the named group alone. In the quantity's name, M stands for an added group's central atom, A for one of the face's own atoms other than C, N, O or a chalcogen, and Hal for a halogen. A mean is over r²SCAN+rVV10's modes of that motion, by our code's assignment, whatever their phase or intensity, so neither it nor a highest mode need be where a member's band peaks. The other methods' modes are matched to those. Anharmonicity, which these values lack, lowers a stretch of H by about 4%, or more if it's hydrogen-bonded. Against 31 measured bands of groups on semiconductors, r²SCAN+rVV10's wavenumbers (with anharmonicity for stretches of H, and otherwise harmonic) are a median 0.6% off, or 12 cm⁻¹, with 12 too high. 30 are within 6%, and the worst is 7% off. Of 23 differences of 20 cm⁻¹ or more between like bands, 23 have the right sign, and their median error is 30%. That passed our marks, which were a median of 2.5%, nine in ten within 6%, four signs in five, and differences to 50%."], "members": [{"member": "at neighbouring atoms of two dimers in one row (bare Si and bare Ge)", "note": "Here it's the highest heavy-atom stretch of SiH₃ on Si.", "r²SCAN+rVV10": 463.0, "rev-vdW-DF2": 448.0, "PBEsol": 453.0}, {"member": "at the two atoms of one dimer (bare Si and bare Ge)", "note": "Here it's the highest heavy-atom stretch of SiH₃ on Si.", "r²SCAN+rVV10": 467.0, "rev-vdW-DF2": 451.0, "PBEsol": 454.0}], "agreement": {"margin": 10.0, "all methods": {"on_each_member's_sign": {"agree": 2, "disagree": 0}, "on_each_pair's_order": {"agree": 0, "disagree": 0, "too_close_to_tell": 1}}, "rev-vdW-DF2 against r²SCAN+rVV10": {"on_each_member's_sign": {"agree": 2, "disagree": 0}, "on_each_pair's_order": {"agree": 0, "disagree": 0, "too_close_to_tell": 1}, "mean_difference": -15.5, "mean_absolute_difference_as_percent_of_the_mean_size": 3.3, "mean_absolute_difference_in_changes_between_members_as_percent_of_their_mean_size": null}, "PBEsol against r²SCAN+rVV10": {"on_each_member's_sign": {"agree": 2, "disagree": 0}, "on_each_pair's_order": {"agree": 0, "disagree": 0, "too_close_to_tell": 1}, "mean_difference": -11.5, "mean_absolute_difference_as_percent_of_the_mean_size": 2.5, "mean_absolute_difference_in_changes_between_members_as_percent_of_their_mean_size": null}}}]}